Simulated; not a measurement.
{"material": "amorphous Ge₃₇Sb₅Se₅₈", "nominal_atomic_percent": {"Ge": 37.0, "Sb": 5.0, "Se": 58.0}, "how_its_cells_were_made": "A learned potential (a NEP) cooled 6 melts of about 100 atoms (starting temperature 1200 K) at 0.7 K/ps, under 0.3 GPa, and another, PET-MAD, annealed them. VASP, in r²SCAN+rVV10 without spin, then relaxed each glass's atoms and volume at 0 K. The melts were cooled under a load, which was chosen to bring six trial glasses near their measured densities. So fast a quench leaves more disorder than a real glass has, and the composition may really crystallise or unmix.", "cell": "Number 2 of 6. One cell's values scatter about the glass's.", "atoms_in_the_cell": {"Ge": 37, "Sb": 6, "Se": 58}, "structure": {"method": "A learned potential's quench, last relaxed in r²SCAN+rVV10 by our DFT code.", "cubic_cell_side_angstrom": 14.168, "positions_angstrom": {"Ge": [[12.97, 4.48, 4.51], [12.99, 7.63, 13.1], [12.29, 14.11, 3.05], [3.18, 5.4, 10.0], [10.37, 10.08, 6.19], [0.44, 13.55, 6.07], [5.29, 5.1, 12.37], [6.33, 11.26, 5.62], [4.45, 6.7, 6.4], [10.02, 5.32, 3.79], [8.7, 13.76, 7.9], [2.53, 0.43, 12.33], [4.28, 2.76, 0.58], [9.73, 12.13, 9.61], [13.1, 3.16, 12.19], [0.83, 11.49, 2.61], [14.07, 4.79, 8.01], [13.47, 0.04, 0.1], [11.94, 7.62, 8.55], [6.28, 0.45, 1.3], [5.88, 2.52, 7.16], [1.4, 7.95, 1.77], [9.63, 9.05, 13.55], [8.05, 2.28, 9.69], [12.1, 8.42, 10.9], [13.75, 0.18, 9.54], [0.78, 2.55, 7.38], [8.25, 0.11, 5.49], [8.23, 12.05, 1.27], [8.98, 1.93, 12.09], [1.43, 5.29, 13.98], [5.06, 9.59, 8.61], [11.53, 1.51, 9.97], [9.85, 13.52, 3.68], [13.25, 10.82, 8.4], [3.74, 9.46, 3.88], [2.14, 2.83, 5.26]], "Sb": [[9.06, 5.7, 14.13], [1.39, 0.33, 1.76], [6.77, 6.67, 3.27], [1.73, 2.55, 14.12], [5.77, 11.92, 11.72], [2.42, 10.64, 11.38]], "Se": [[6.13, 9.56, 3.91], [1.06, 12.04, 7.85], [4.82, 5.11, 0.54], [13.01, 5.29, 13.7], [2.74, 8.12, 5.59], [13.08, 1.05, 6.87], [4.44, 7.01, 11.24], [13.58, 8.76, 7.28], [8.14, 10.91, 7.02], [11.61, 8.69, 0.61], [7.68, 4.74, 12.15], [4.53, 11.34, 7.12], [4.37, 10.17, 13.02], [0.2, 13.61, 12.1], [8.94, 11.31, 13.29], [8.25, 4.48, 2.24], [13.31, 12.24, 4.5], [5.01, 1.87, 2.69], [12.9, 10.67, 10.78], [5.86, 12.28, 1.19], [0.22, 5.88, 5.87], [6.16, 13.43, 4.74], [9.94, 1.83, 8.13], [9.83, 8.46, 7.99], [8.77, 0.28, 1.51], [12.15, 2.01, 14.16], [10.83, 3.58, 5.17], [2.88, 8.98, 9.36], [6.19, 7.74, 7.59], [0.13, 2.69, 3.77], [1.24, 5.67, 2.24], [3.68, 12.67, 10.33], [8.79, 7.05, 4.84], [11.4, 12.14, 7.62], [0.11, 9.17, 3.26], [5.34, 5.14, 4.83], [5.85, 1.5, 13.38], [10.44, 13.93, 11.27], [7.73, 2.39, 5.39], [3.72, 8.47, 1.74], [7.75, 7.91, 0.33], [11.78, 5.28, 8.46], [12.08, 5.99, 2.87], [1.0, 8.49, 13.58], [9.31, 11.15, 3.16], [7.02, 4.15, 8.73], [3.47, 4.9, 7.68], [3.99, 3.46, 11.2], [1.54, 1.65, 9.44], [2.96, 11.65, 3.96], [0.82, 5.76, 10.06], [2.48, 0.36, 5.43], [10.73, 3.53, 11.2], [2.93, 13.14, 0.19], [12.02, 12.59, 1.1], [6.79, 10.12, 10.15], [9.75, 8.25, 11.35], [6.59, 0.47, 8.8]]}}, "density": {"method": "The volume that VASP's r²SCAN+rVV10 gave after the learned potential's quench.", "known_error": "It was about 4% under the measured density in 32 chalcogenide glasses and films.", "g_per_cm3": 4.67}, "thermal_conductivity": {"method": "Calculated by the harmonic theory of Allen and Feldman, in r²SCAN+rVV10 without spin, by our plane-wave PAW DFT code. That relaxed the cell's atoms again at its volume, to 0.003 eV/Å, and found its force constants by perturbation theory, at 300 eV and Γ. They were interpolated to 4×4×4 wavevectors, with the long-ranged forces of the Born charges. A mode's diffusivity sums its couplings to the others by the heat flux, and we gave that sum's delta function a Gaussian's standard deviation of 0.4 meV, which is four spacings of the lower half of the modes. The modes have Bose–Einstein statistics, and the structure is frozen at every temperature. Anharmonicity, the long free paths of sound waves, any electrons' heat and a film's interfaces are left out.", "known_error": "It usually reads low, and it failed its check on changes. For about 35 chalcogenide glasses and films at room temperature, it gave a median of about 0.75 of the measured value, and 0.6 to 1.15 for eight in ten. Most bulk selenides read about 0.7, as did Ge₂Sb₂Te₅, the best-measured film, while one laboratory's films and two Te-rich glasses mostly read high. It followed the changes among bulk Ge–Ga–Se glasses, but among like tellurides it did worse than assuming none. Other temperatures are unchecked, and many such glasses soften or crystallise below 600 K.", "at_300_k_w_per_m_k": 0.167, "along_x_y_and_z_at_300_k_w_per_m_k": [0.153, 0.175, 0.174], "by_temperature_w_per_m_k": {"100 K": 0.149, "150 K": 0.159, "200 K": 0.164, "250 K": 0.166, "300 K": 0.167, "400 K": 0.169, "500 K": 0.169, "600 K": 0.17}}, "dielectric_response": {"method": "Perturbation theory in r²SCAN+rVV10 by our DFT code, on one shifted k-point, with the ions' part from the harmonic modes at Γ. One soft mode can dominate that part in a cell.", "known_error": "These weren't checked against measurements, and defect levels in a quenched cell's gap can inflate them. In 99 chalcogenide cells the electronic constant was a median 6% above that of a method in VASP, and the static one 9%.", "electronic_dielectric_constant": 9.25, "static_dielectric_constant": 15.2, "mean_born_charges_e": {"Ge": 2.2, "Sb": 1.88, "Se": -1.6}}, "run_times": ["r²SCAN+rVV10 relaxation, perturbation theory with a field and Allen–Feldman sums in our DFT code (101 atoms): 1,054 s on 16 vCPUs (AMD EPYC)."]}